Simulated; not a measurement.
{"formula": "Na2Ti9O19", "space_group": "C2/m", "property": "spin–orbit splittings at the band edges", "method": {"name": "r²SCAN with spin–orbit coupling", "program": "dft", "known_error": "In our tests on 11 semiconductors with no atom heavier than tellurium, r²SCAN's split-off energies were typically 5% under the measured ones (in Carrier and Wei, arXiv:cond-mat/0403409), while its gaps are usually too narrow, and its spin splittings have had only one test against measurement (Sakano et al., arXiv:1205.3005)."}, "notes": ["The bands, and so the gap, were made self-consistent with spin–orbit coupling, with no atom moved.", "The crystal has an inversion, which with time reversal keeps every level twofold, so no band's spins are split.", "Coordinates of k are in the reciprocal axes of the conventional cell.", "The remaining notes are on the crystal's structure and ground state.", "The gap in r²SCAN is typically 20 to 30% too narrow, by our tests."], "structure": {"cell": {"a": 12.16, "b": 3.775, "c": 15.644, "beta": 103.99}, "sites": [["Na", "4i", 0.3287, 0, 0.0356], ["Ti", "2a", 0, 0, 0], ["Ti", "4i", 0.0812, 0, 0.7925], ["Ti", "4i", 0.1094, 0, 0.3801], ["Ti", "4i", 0.1879, 0, 0.6169], ["Ti", "4i", 0.2124, 0, 0.2021], ["O", "2b", 0, 0.5, 0], ["O", "4i", 0.0483, 0, 0.6529], ["O", "4i", 0.0773, 0, 0.2421], ["O", "4i", 0.0888, 0, 0.9096], ["O", "4i", 0.1342, 0, 0.5018], ["O", "4i", 0.1565, 0, 0.0859], ["O", "4i", 0.2472, 0, 0.7724], ["O", "4i", 0.2739, 0, 0.357], ["O", "4i", 0.354, 0, 0.6215], ["O", "4i", 0.3777, 0, 0.2042]], "relaxed_in": "r²SCAN", "starting_structure": "a calculated one from the Alexandria database"}, "values": {"r²SCAN_gap_without_the_coupling_eV": 2.7, "r²SCAN_gap_with_the_coupling_eV": 2.7, "valence_top_at": "near k = (0, 0.5, 0)", "conduction_bottom_at": "zone-boundary point k = (0, 0, 0.5)", "valence_spin_splitting_meV": 0, "valence_spin_splitting_coefficient_α_eV_Å": 0, "conduction_spin_splitting_meV": 0, "conduction_spin_splitting_coefficient_α_eV_Å": 0}, "ground_state": {"method": "r²SCAN", "program": "dft", "energy_above_hull_meV_per_atom": 21, "magnetic_order": "none"}, "notes_on_the_results": {"notes": ["Without the coupling, neither edge is a threefold level that lies clear of the other bands, so no split-off energy is given."]}, "run_times": {"this_property": ["r²SCAN+SOC single point with band energies (30 atoms, 36 k-points, with a search for the band edges over many further k-points): 52 s on 16 vCPUs (Intel Xeon)."]}}